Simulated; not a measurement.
{"formula": "AlGeP", "space_group": "P3m1", "property": "point defect", "of": {"defect": "P vacancy", "site": ["P", "1c", "2/3", "1/3", 0.4067]}, "method": {"name": "r²SCAN supercell at one k-point, searched from several starting structures in PBEsol, corrected for its size, and set against HSE06's band edges", "program": "VASP 6.6.1, with our DFT code for the band edges and the permittivity, and pydefect 0.10.1 for the correction"}, "caution": "Some of these results are doubtful; see the notes after them.", "values": {"host_band_gap_eV": 1.29, "stable_charges": [1, 0, -1], "transition_levels": [{"charges": "+1/0", "above_valence_band_eV": 0.53, "below_conduction_band_eV": 0.76}, {"charges": "0/-1", "above_valence_band_eV": 0.7, "below_conduction_band_eV": 0.59}], "formation_energy_with_fermi_level_at_valence_band_top_eV": {"+1": 1.95, "0": 2.47, "-1": 3.17}, "formation_energy_with_fermi_level_in_mid_gap_eV": 2.47, "growth_for_these_energies": {"favours_the_defect": "most", "chemical_potentials_from_elements_at_0_K_eV": {"P": -1.49}, "in_equilibrium_with": ["the phases into which the crystal would decompose, in its place", "elemental Al", "solid AlP from the Materials Project"]}, "opposite_growth": {"chemical_potentials_from_elements_at_0_K_eV": {"P": -0.05}, "in_equilibrium_with": ["the phases into which the crystal would decompose, in its place", "elemental Ge", "solid GeP from the Materials Project"], "adds_to_formation_energy_eV": 1.44}, "unpaired_electrons": {"+1": 0, "0": 1, "-1": 0}, "capture_of_a_carrier": {"charge_before": -1, "captures": "hole", "zero_phonon_line_eV": 0.7, "relaxation_energy_eV": 0.39, "mean_phonon_energy_meV": 22, "huang_rhys_factor": 18.1, "classical_barrier_to_nonradiative_capture_eV": 0.06, "emission_peak_if_radiative_eV": null, "emission_width_at_300_K_eV": null}}, "structure": {"cell": {"a": 3.92, "c": 9.641}, "sites": [["Al", "1a", 0, 0, 0], ["Al", "1b", "1/3", "2/3", 0.3268], ["Ge", "1a", 0, 0, 0.7411], ["Ge", "1c", "2/3", "1/3", 0.6521], ["P", "1b", "1/3", "2/3", 0.0816], ["P", "1c", "2/3", "1/3", 0.4067]], "relaxed_in": "r²SCAN", "starting_structure": "a calculated one from the Alexandria database"}, "ground_state": {"method": "r²SCAN", "program": "our DFT code", "energy_above_hull_meV_per_atom": 63, "magnetic_order": "none"}, "notes_on_the_results": {"notes": ["Charges from +3 to −1 were calculated, in a supercell of 54 atoms whose images lie 11.8 Å apart. There, at one mean-value k-point, away from Γ, VASP relaxed 15 defect structures with PBEsol, and then, with r²SCAN, the best at each charge that the defect held. A relaxation stops, often at its first step in the second functional, once it is predicted to gain under 4 meV more in the first or 8 meV in the second, and that gain is counted. One that runs out of steps may have up to 50 meV left. The size correction (after Kumagai and Oba) uses a static permittivity of 11.3 to 11.4 by axis. Of two sites it is on the one that is lowest at a charge of +1, by 0.46 eV in PBEsol. Its other charges were started only there, and on another site its levels may differ.", "Aligned by the mean electrostatic potential, HSE06's valence-band top lies 0.21 eV below r²SCAN's, and its conduction-band bottom 0.08 eV above r²SCAN's, whose gap is 1.00 eV with the supercell's settings. Unless it is said below, a deep level stays put while those edges move, so its depth changes by that edge's shift.", "At a charge of +1, its nearest Ge (at first 2.37 Å away) moves about 0.9 Å inwards, and its 3 nearest Al (at first 2.39 Å away) move by under 0.05 Å on average. At a charge of 0, with one unpaired electron and 62% of the atoms' spin on three Ge and two Al, its nearest Ge (at first 2.37 Å away) moves about 0.65 Å inwards, and its 3 nearest Al (at first 2.39 Å away) move about 0.1 Å inwards. At a charge of −1, its nearest Ge (at first 2.37 Å away) moves about 0.45 Å inwards, and its 3 nearest Al (at first 2.39 Å away) move about 0.3 Å inwards.", "These energies put the crystal 63 meV per atom above its competing phases of other formulas, so it is taken as level with them, which narrows the chemical potentials' range or fixes them.", "At a charge of −1 the defect can capture a hole from the valence-band top, which frees 0.70 eV. The atoms then move, by 4.2 amu^½ Å in mass-weighted distance, and give 0.39 eV to phonons, so the emission peaks at 0.30 eV. Of that relaxation, 0.02 eV is the correction for the cell's size, mostly for the ions' polarisation beyond it. The motion and its forces are only those within the cell. By the forces that set off that motion, the phonons' mean energy is 22 meV, and so the Huang–Rhys factor is 18. That makes the band 0.22 eV wide at half its height in the cold, and 0.35 eV at 300 K. The two states' parabolas cross 0.06 eV up, which is the classical barrier to capture without light. Any error in HSE06's gap passes into these energies. Stiff modes rule the phonons' mean energy, so the Huang–Rhys factor is a lower bound. By these energies so much of what the capture frees goes to phonons that it would hardly give light, so its peak and width are only for information. In our tests in GaN, this method's emission peaks were 0.15 to 0.9 eV too low.", "No growth is in equilibrium with so unstable a crystal. Its own atoms' chemical potentials are on average 0.06 eV higher than those that are used, and one element's may be many times that, which would shift the formation energies, but not the levels.", "The charge 0 is stable by only 0.08 eV, which is within this method's error, so it may not be stable at all.", "The remaining notes are on the crystal's structure and ground state.", "At its size, the gap in r²SCAN is typically 20 to 40% too narrow, by our tests, and can be under half the real one."], "on_the_method": {"known_error": "This sort of defect wasn't checked systematically, but donors' levels deeper than 0.1 eV were 0.4 eV from measured ones on average, and anion vacancies' 0.6 eV; formation energies were 0.5 eV off for Schottky and Frenkel pairs, nearly all in halides, and a like calculation of neutral oxygen vacancies was 0.8 eV off."}}, "run_times": {"this_property": ["Our DFT code, r²SCAN single point (6 atoms, 72 k-points): 6 s on 4 vCPUs (AMD EPYC).", "Our DFT code, HSE06 single point (6 atoms, 144 k-points): 27 s on 16 vCPUs (AMD EPYC).", "Our DFT code, r²SCAN single point with band energies (6 atoms, 144 k-points, bands at 4 k-points): 5 s on 4 vCPUs (AMD EPYC).", "Our DFT code, r²SCAN DFPT Γ-point phonons, permittivity and Born charges with their ground state (6 atoms, 243 k-points, 1,125-point k-mesh for the density and further k-points of its own for the field's response): 39 s on 16 vCPUs (AMD EPYC).", "pydefect, finite-size charge corrections, 15 runs: 2 to 3 s each on 4 vCPUs (AMD EPYC), summing to 35 s.", "Its runs, timed or not, include those on the perfect crystal, and any on an element, but not those behind its hull of competing phases."]}}